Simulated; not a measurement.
{"formula": "NdCo4B", "space_group": "P6/mmm", "property": "optical response and colour of a metal", "method": {"name": "r²SCAN", "program": "our DFT code", "known_error": "In our tests on 21 metals, its reflectance near 633 nm missed the measured one by 4 percentage points in the median, but by 19 to 28 in copper, TiN and AuAl₂, and in an earlier test by 38 in VN."}, "notes": ["The spectrum is that of independent particles, without local fields or spin–orbit coupling. The free electrons' damping isn't calculated, but taken as 0.1 eV. The transitions between bands are smeared by 0.1 eV, and their lifetimes, which would smooth peaks and dips, are left out.", "A reflectance is a flat surface's at normal incidence, and the colour is that of its mirror reflection in daylight. They and ε are means over polarisations. The film is free-standing and has that mean ε, and the sunlight is AM1.5G. The sphere is far smaller than the wavelength, and a value for a range is a mean over photon energy.", "These are the figures of the magnetic order that is given, and can change much with that order. The plasma energy and colour can be far off if the moments are false. Its magnetic order, with its orbitals, has less symmetry than the structure, and so adds to any difference between polarisations. Domains, or warmth, would average that part out. The 4f electrons of Nd are held in the core, so every transition from or to them is missing.", "The lowest plasmon is taken as the first energy at which ε₁ rises through zero with an ε₂ under 2, or under 5 if that zero is sharp. The strongest peak of energy loss can lie far higher. Over 8 eV ε₁ often grazes zero, so the plasmon can be many eV wide, and another zero could have counted. Its energy hasn't been tested against measurement.", "The remaining notes are on the crystal's structure and ground state.", "Nd is calculated as trivalent, with its 4f electrons held in the core, so their moment and levels are left out. Its PAW file is pslibrary's, regenerated with an added f projector that was set by agreement with VASP.", "r²SCAN puts the magnetic metals Cr, Fe and Co too low in energy beside many of their compounds, so one that has been made can seem unstable, most of all where that element is among its competing phases.", "r²SCAN can give a metal moments that are too large, or that the real one lacks, and can choose the wrong order."], "caution": "The crystal's structure or ground state is in some doubt; see the notes after the results.", "values": {"unscreened_plasma_energy_of_free_electrons_eV": 3.11, "least_unscreened_plasma_energy_over_polarisations_eV": 2.69, "polarisation_of_plasmon_and_onset": "along c", "lowest_plasmon_eV": 14.85, "interband_onset_eV": null, "reflectance_percent": {"450 nm": 54, "550 nm": 57, "633 nm": 59, "650 nm": 60}, "permittivity_at_633_nm": {"ε1": -3.2, "ε2": 23}, "interband_ε2": {"0.5 eV": 85, "0.75 eV": 57, "1 eV": 44, "1.25 eV": 33, "1.5 eV": 31, "2 eV": 23, "3 eV": 16, "5 eV": 7.3}, "plasmonic_quality_−ε1/ε2_at_633_nm": 0.14, "colour_CIELAB": {"L*": 80, "a*": 0, "b*": 3, "C*": 3}, "sunlight_absorbed_by_an_opaque_piece_percent": 39, "daylight_through_a_10_nm_film_percent": 21, "width_of_hyperbolic_range_eV": 0.0, "absorption_of_a_small_sphere_in_water_um2_per_um3": {"400 to 700 nm": 14, "700 to 1350 nm": 4.3}, "mean_interband_ε2_from_800_to_2500_nm": 46}, "structure": {"cell": {"a": 5.108, "c": 6.777}, "sites": [["Nd", "1a", 0, 0, 0], ["Nd", "1b", 0, 0, 0.5], ["Co", "2c", "1/3", "2/3", 0], ["Co", "6i", 0.5, 0, 0.2872], ["B", "2d", "1/3", "2/3", 0.5]], "relaxed_in": "r²SCAN", "starting_structure": "a measured one from the Crystallography Open Database"}, "ground_state": {"method": "r²SCAN", "program": "our DFT code", "energy_above_hull_meV_per_atom": 77, "magnetic_order_without_4f_moments": "ferromagnetic", "kind_of_order_is_decided_in_this_method": false}, "notes_on_the_results": {"notes": ["The free electrons' plasma energy is 3.11 eV (2.7 across c and 3.8 along c). The plasmon is given for light polarised along c, where the crystal conducts best. That polarisation's ε₁ first rises through zero at 1.31 eV, but with an ε₂ of 34 that is too damped to count as a plasmon. The lowest zero that is sharp, or has little loss, is the plasmon at 14.85 eV.", "For light polarised along c, the ε₂ of the transitions between bands is already over 1 at 0.3 eV, the lowest energy that is looked at, so no onset is given. A clear window, in which it stays under 1 just above the plasmon, is looked for only where the plasmon lies under 5 eV.", "At 633 nm, depending on the polarisation, it reflects 57% across c and 61% along c, a contrast of 3 points by the unrounded values.", "The absorption of a small sphere of it in water has no strong, clear peak between 0.5 and 5 eV, but rises to 66 μm² per μm³ by 5 eV. The sphere's plasmon needs ε₁ near −3.5 and a small ε₂.", "From 1.43 eV to 1.77 eV, ε₁ is negative for one polarisation and positive for another, and that is the widest of several such stretches. But to count as hyperbolic it has to be larger in size than ε₂ in both, and no such range is 0.05 eV wide. Within that stretch it comes nearest at 1.68 eV, where ε is 0.19 + 28i across c and −4.6 + 31i along c.", "The remaining notes are on the crystal's structure and ground state.", "The magnetic order is undecided, since no other order was obtained on this structure.", "A distortion to a lower symmetry strains the crystal by up to 1.4% and shifts atoms by up to 0.03 Å, which is averaged out in the structure that is given."]}, "run_times": {"this_property": ["Our DFT code, r²SCAN single point with independent-particle optics (12 atoms, 800 k-points, 99 empty bands, spin-polarised): 41 min on 16 vCPUs (AMD EPYC)."]}}